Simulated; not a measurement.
{"formula": "Cu2FeSiS4", "space_group": "Pmn2_1", "property": "dielectric response", "method": {"name": "r²SCAN finite displacements for the vibrations and the Born charges, by forces and Berry phases, and HSE06 perturbation theory for the electronic permittivity, at 0 K, in its magnetic order and averaged over that order's domains", "program": "dft", "known_error": "In our tests of this method on magnetic insulators in which HSE06 gave a value, most of them with a U, the electronic permittivity was typically 5% from the measured one (12 crystals, whose mean errors reached 10%), and the static one typically 7% (15, many measured at room temperature, whose mean errors reached 21%)."}, "notes": ["The indices and the reflectance, at normal incidence, hold well below the gap and above the vibrations, and the polarisability is by Clausius and Mossotti's relation. A single permittivity is a mean over directions, and the single index and the reflectance follow from the mean electronic permittivity. The principal indices are listed lowest first, and the birefringence is their spread.", "Tensors have x along a and y in the plane of a and b, and a Born tensor is that of the atom at its site's listed position, with a row for each direction of the field. An element's sites are numbered in the structure's order.", "The listed frequencies are harmonic, at Γ and transverse, with each degenerate set given once. Stability away from Γ wasn't calculated.", "The static permittivity is for a cell that keeps its shape, so it leaves out any part from a piezoelectric strain.", "The remaining notes are on the crystal's structure and ground state.", "r²SCAN can choose the wrong magnetic order, or give one to a crystal that really has none."], "caution": "Some of these results are doubtful; see the notes after them.", "structure": {"cell": {"a": 7.388, "b": 6.343, "c": 6.108}, "sites": [["Cu", "4b", 0.2483, 0.1738, 0], ["Fe", "2a", 0, 0.3441, 0.488], ["Si", "2a", 0, 0.6705, 0.9897], ["S", "2a", 0, 0.3521, 0.8716], ["S", "2a", 0, 0.6788, 0.3421], ["S", "4b", 0.2371, 0.8321, 0.8726]], "relaxed_in": "r²SCAN", "starting_structure": "a calculated one from the Materials Project"}, "values": {"static_permittivity": 8.16, "electronic_permittivity": 6.49, "ionic_permittivity": 1.67, "refractive_index": 2.55, "principal_refractive_indices": [2.493, 2.564, 2.584], "birefringence": 0.091, "reflectance_below_the_gap": 0.19, "electronic_polarisability_Å3_per_formula_unit": 22.1, "static_permittivity_tensor": [[8.06, 0, 0], [0, 8.05, 0], [0, 0, 8.35]], "electronic_permittivity_tensor": [[6.21, 0, 0], [0, 6.68, 0], [0, 0, 6.58]], "born_charges_e": [{"site": "Cu", "mean": 0.58, "tensor": [[0.59, -0.01, 0.06], [0, 0.54, -0.01], [0.01, 0.06, 0.6]]}, {"site": "Fe", "mean": 1.94, "tensor": [[1.84, 0, 0], [0, 1.95, 0.16], [0, 0.23, 2.04]]}, {"site": "Si", "mean": 2.88, "tensor": [[3.08, 0, 0], [0, 2.66, -0.19], [0, 0.25, 2.9]]}, {"site": "S1", "mean": -1.59, "tensor": [[-0.95, 0, 0], [0, -1.98, -0.34], [0, -0.63, -1.83]]}, {"site": "S2", "mean": -1.43, "tensor": [[-0.75, 0, 0], [0, -1.3, 0.13], [0, 0.14, -2.22]]}, {"site": "S3", "mean": -1.48, "tensor": [[-2.2, -0.24, 0.16], [-0.39, -1.21, 0.37], [0.2, 0.22, -1.04]]}], "infrared_active_frequencies_cm-1": [74, 87, 89, 95, 96, 104, 118, 122, 124, 132, 145, 190, 196, 209, 209, 225, 274, 275, 276, 280, 294, 299, 310, 313, 319, 320, 329, 331, 375, 376, 486, 487, 495, 498, 506], "permittivity_that_each_adds": [0.01, 0.01, 0.01, 0.0, 0.0, 0.0, 0.01, 0.01, 0.0, 0.01, 0.0, 0.11, 0.01, 0.1, 0.12, 0.0, 0.0, 0.02, 0.02, 0.01, 0.15, 0.12, 0.01, 0.02, 0.01, 0.04, 0.11, 0.03, 0.0, 0.0, 0.27, 0.21, 0.04, 0.0, 0.21], "other_optical_frequencies_cm-1": [66, 78, 86, 110, 214, 249, 282, 294, 315, 493], "highest_polar_longitudinal_frequency_cm-1": 530}, "ground_state": {"method": "r²SCAN", "program": "dft", "energy_above_hull_meV_per_atom": 0, "magnetic_order": "antiferromagnetic"}, "notes_on_the_results": {"notes": ["Perturbation theory here doesn't take r²SCAN with spin, so the electronic permittivity is HSE06's, on the same structure. The field's k-mesh was a little too coarse. So HSE06's response is corrected by half of the change that PBEsol+U shows from that mesh to a converged one, since HSE06's electronic permittivity changed by about that share in our tests. Uncorrected, the mean electronic permittivity is 6.34.", "Of the 1.67 that the ions add to the mean permittivity, 0.27 comes from the vibration at 486 cm⁻¹ (kinetic energy 60% Si and 40% S), 0.21 from that at 487 cm⁻¹ (59% Si and 41% S) and 0.21 from that at 506 cm⁻¹ (61% Si and 39% S). The lowest vibration that adds 0.1 or more is at 190 cm⁻¹ (37% S, 26% Cu, 23% Si and 14% Fe), and adds 0.11. The polar vibrations' mean frequency, weighted by what each adds and taken over inverse squares, is 307 cm⁻¹. That leaves out those under 190 cm⁻¹, which together add only 0.07.", "The lowest optical vibration's kinetic energy is 77% Cu and 22% S, and the highest one's 61% Si and 39% S.", "Where the gap without exact exchange is narrow or closed, as it is here, HSE06's electronic permittivity can be far off.", "For comparison, the crystal was relaxed again and calculated wholly in PBEsol, with a U of 3.5 eV on Fe. Its volume there is 1.3% smaller. That gives a mean electronic permittivity of 8.67 and a static one of 10.3, with the lowest vibration at 63 cm⁻¹. That relaxation, and any run in PBEsol with phonons or Berry phases, count in this record's times, but not in its values.", "The remaining notes are on the crystal's structure and ground state.", "Without a U, the gap in r²SCAN of a compound with moments on an open d shell can be several times too narrow."]}, "run_times": {"this_property": ["r²SCAN finite-difference Γ-point phonons with their ground state (32 atoms, 4×4×4 k-mesh, spin-polarised): 2.9 h on 16 vCPUs (AMD EPYC).", "r²SCAN single point with Berry-phase polarisation, 49 runs (32 atoms, 5×5×5 k-mesh, spin-polarised): 5.5 to 16 min each on 16 vCPUs (AMD EPYC), summing to 11 h.", "HSE06 single point (32 atoms, 16 k-points, spin-polarised): 2.1 min on 16 vCPUs (AMD EPYC).", "HSE06 DFPT permittivity and Born charges with their ground state (32 atoms, 16 k-points, spin-polarised): 3.4 h on 32 vCPUs (AMD EPYC).", "PBEsol+U single point, 2 runs (32 atoms, 16 k-points, spin-polarised): 37 to 47 s each on 4 vCPUs (AMD EPYC).", "PBEsol+U single point, 2 runs (32 atoms, 75 k-points, spin-polarised): 27 to 48 s each on 16 vCPUs (AMD EPYC).", "PBEsol+U search for the lowest filling of the orbitals (32 atoms, 9 k-points, spin-polarised, light settings): 2.0 min on 4 vCPUs (AMD EPYC).", "PBEsol+U single point with band energies, 6 runs (32 atoms, 75 k-points, spin-polarised): from 44 s (bands at 10 k-points) to 2.0 min (bands at 73 k-points) on 16 vCPUs (AMD EPYC), summing to 8.0 min.", "PBEsol+U DFPT permittivity and Born charges with their ground state (32 atoms, 16 k-points, spin-polarised): 18 min on 16 vCPUs (AMD EPYC).", "PBEsol+U DFPT permittivity and Born charges with their ground state (32 atoms, 4×4×4 k-mesh, 6×6×6 k-mesh for the field's response in a reduced basis, spin-polarised): 22 min on 32 vCPUs (Intel Xeon).", "PBEsol+U relaxation (32 atoms, 16 k-points, spin-polarised, 6 steps): 24 s on 16 vCPUs (AMD EPYC).", "PBEsol+U DFPT Γ-point phonons, permittivity and Born charges with their ground state (32 atoms, 48 k-points, spin-polarised): 4.8 h on 32 vCPUs (AMD EPYC).", "Together these used 499 vCPU-hours."]}}